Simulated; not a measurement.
{"material": "amorphous Si₂N₂O", "defect": "Pt in place of Si", "method": "These results are calculated by density functional theory, in the hybrid HSE06 unless a key names another functional. The film is modelled by 6 periodic cells, with no surface, which were chosen from 32 for a low energy, a wide gap and few dangling bonds. First the learned potential PET-MAD-S 1.6 quenched 1 from the melt at about 60 K/ps, with springs to keep hot anions from pairing; learned NEP potentials quenched 5 from the melt at about 4 K/ps and a chosen density, with springs against gas molecules, and the learned PET-MAD-S 1.6 annealed those. r²SCAN then aged each by keeping whichever of over 100 local disturbances lowered it, and r²SCAN+rVV10 relaxed it to zero stress. Plain r²SCAN then relaxed its atoms once more. Each site is a random Si atom of a cell. The film only relaxes about the defect, and isn't melted or annealed with it, so an impurity that was there during growth may be bonded otherwise. Our plane-wave PAW DFT code relaxed each charge at fixed volume and spin, first in r²SCAN (500 eV) from distorted starts and from the neighbouring charges' structures, and then in HSE06 (450 eV) from the best of those, at the k-point (¼, ¼, ¼), with Γ too for the band edges. Spin–orbit coupling and zero-point motion are left out. Charged cells have Kumagai and Oba's correction, and vertical levels that of Gake et al., both in our own code, with the film's dielectric constants from perturbation theory in r²SCAN, at Γ in one to three of its cells.", "known_error": "In our tests, mostly on vacancies, H and main-group guests in oxides and nitrides, a site's thermodynamic level in HSE06 moved by 0.05 eV in VASP at the same structures (root mean square), by 0.2 in a cell four times as large, and by 0.2 with 60% more starts, which moved a mean of six sites by 0.1. Most hardly moved, and a few by 1 eV or more. Those starts moved HSE06's vertical levels by 0.4 eV, and formation energies in both HSE06 and r²SCAN by 0.2, apart from two sites in Si₃N₄. Where we compared them, HSE06's gaps of such cells lay from about 1.5 eV under measured ones (SiO₂ and AlN) to about 1 over (Nb₂O₅), so whether a level near an edge is in a real film's gap isn't settled.", "check_against_measurements": "We found no measured level of an identified defect in an amorphous nitride. In HSE06, eleven vertical levels in amorphous oxides were 0.9 eV from measured absorption, photoemission and detrapping energies (root mean square), which misses our bar of 0.6, though an absorption also has the attraction that these leave out. The error in a change was 1.2 eV, against 2.1 for predicting none. HSE06's thermodynamic levels in two silicate glasses failed against redox potentials in melts: under 80% of pairs were in order, and changes were worse than predicting none. A melt compensates each charge and these cells don't, and the errors follow the defect's charge, by about 1 eV for each unit.", "definitions": "A level is the Fermi level at which two relaxed charges are equal in energy, whatever barrier lies between them. A vertical level keeps the atoms of its first charge, and has no attraction between electron and hole. Each method's edges are its own highest filled and lowest empty levels of the same cell with nothing added. They can be tail states, and they and the film's own traps can lie on the miscoordinated atoms that a fast quench leaves. U is the level at which a charge gains an electron less that at which it loses one. It is given only at sites where every carrier is on or beside the defect, and the spin on the Pt changes in both steps with no bond between anions made or broken, so its mean needn't be the difference of the mean levels. A carrier counts as spread if under about half of it lies in a sphere of 15 atoms' volume. So small a cell can't hold a shallow, hydrogen-like state. A state with no unpaired electron is spin-restricted. Each method has its own state of each charge, which is the lowest that it found, except that one with a spread carrier has to be 0.7 eV lower to count, and one with a carrier trapped elsewhere 0.5 eV. Charges that weren't tried can be lower, as the film itself can trap further carriers. A bond is any contact within 0.45 Å of the covalent radii's sum that no third atom bridges at over 80°. Formation energies have the Fermi level at the method's own valence edge, and exchange atoms with fcc Pt and Si. They leave out what the glass itself gained, where undoing the defect shows a gain. If the Pt held all the change, its formal valence would be the charge plus 4. An atom's spin or share is that in its Voronoi cell.", "charges_tried": ["+1", "0", "−1", "−2"], "charges_left_out_as_too_large_for_the_cell": ["−3", "−4"], "site": "6 of 6", "place_angstrom": [4.19, 3.35, 3.59], "bonds_of_the_Si_that_was_there_in_r2scan": "O at 1.60, O at 1.64, N at 1.74, N at 1.75 Å", "the_host_cells_atoms_by_number_of_bonds_in_r2scan": {"N": {"3": 44}, "O": {"2": 20, "3": 2}, "Si": {"4": 42, "5": 2}}, "structure_before_relaxing_made_from_the_r2scan_host": {"lattice_angstrom": [[10.602, 0.083, -0.054], [0.084, 11.062, -0.032], [-0.054, -0.032, 10.816]], "positions_angstrom": {"N1": [1.18, 4.73, 6.43], "N2": [1.58, 5.72, 3.87], "N3": [7.95, 3.45, 2.6], "N4": [6.39, 2.63, 0.89], "N5": [0.71, 10.54, 4.69], "N6": [7.68, 6.04, 6.36], "N7": [5.09, 1.87, 3.32], "N8": [0.5, 0.35, 10.41], "N9": [1.75, 10.67, 7.6], "N10": [3.73, 3.99, 5.15], "N11": [10.57, 3.55, 3.62], "N12": [10.17, 7.51, 6.52], "N13": [0.47, 1.92, 6.33], "N14": [1.13, 6.64, 10.46], "N15": [5.77, 1.3, 9.47], "N16": [9.42, 2.08, 1.14], "N17": [5.32, 9.5, 9.59], "N18": [10.58, 5.58, 1.64], "N19": [3.13, 9.51, 5.32], "N20": [6.38, 7.42, 2.72], "N21": [7.07, 0.59, 7.64], "N22": [2.62, 10.17, 10.61], "N23": [6.09, 7.38, 8.45], "N24": [8.04, 8.15, 4.47], "N25": [5.72, 9.97, 3.44], "N26": [0.22, 8.9, 9.09], "N27": [7.38, 8.5, 0.16], "N28": [8.34, 10.9, 10.56], "N29": [8.08, 9.09, 7.98], "N30": [3.73, 8.57, 7.42], "N31": [8.54, 4.3, 10.58], "N32": [3.04, 10.73, 2.77], "N33": [9.77, 10.49, 6.89], "N34": [2.86, 6.34, 1.61], "N35": [1.71, 4.02, 0.22], "N36": [4.87, 0.29, 1.04], "N37": [4.46, 8.61, 1.33], "N38": [9.27, 6.07, 4.09], "N39": [8.59, 10.11, 2.65], "N40": [3.58, 7.42, 9.87], "N41": [3.68, 2.65, 10.72], "N42": [8.71, 1.93, 9.42], "N43": [9.44, 1.37, 3.97], "N44": [8.12, 6.32, 1.61], "O45": [0.46, 10.69, 2.09], "O46": [4.87, 2.58, 7.28], "O47": [5.35, 7.4, 5.78], "O48": [2.03, 2.79, 8.4], "O49": [5.41, 4.29, 3.02], "O50": [7.57, 10.56, 5.29], "O51": [3.0, 5.02, 9.05], "O52": [4.33, 0.14, 7.2], "O53": [5.16, 5.25, 7.16], "O54": [7.67, 3.92, 7.96], "O55": [6.46, 3.69, 5.6], "O56": [5.51, 6.3, 0.45], "O57": [1.63, 7.01, 8.02], "O58": [2.65, 6.65, 5.86], "O59": [9.03, 3.58, 5.77], "O60": [1.61, 8.43, 3.27], "O61": [1.81, 1.58, 1.53], "O62": [2.93, 3.52, 2.62], "O63": [3.9, 7.56, 3.81], "O64": [10.26, 3.92, 8.35], "O65": [10.0, 8.79, 0.72], "O66": [9.3, 6.73, 10.06], "Si67": [0.99, 6.46, 6.71], "Si68": [0.83, 3.27, 7.41], "Si69": [1.46, 5.56, 0.87], "Si70": [4.6, 0.22, 2.77], "Si71": [0.49, 0.11, 6.39], "Si72": [10.58, 5.25, 3.33], "Si73": [7.97, 6.9, 3.22], "Si74": [5.02, 3.87, 6.34], "Si75": [5.09, 8.48, 2.91], "Si76": [1.33, 10.3, 9.33], "Si77": [4.08, 7.1, 0.64], "Si78": [2.56, 2.9, 1.18], "Si79": [10.09, 2.6, 5.0], "Si80": [8.82, 3.58, 9.04], "Si81": [7.42, 0.81, 9.34], "Si82": [8.55, 9.61, 0.88], "Si83": [2.66, 3.58, 9.68], "Si84": [7.76, 4.31, 6.38], "Si85": [2.15, 9.88, 3.95], "Si86": [10.47, 7.86, 10.28], "Si87": [4.6, 8.18, 8.77], "Si88": [8.03, 3.11, 0.84], "Si89": [3.24, 10.12, 6.94], "Si90": [9.8, 8.94, 7.67], "Si91": [5.43, 1.14, 7.81], "Si92": [4.38, 9.95, 0.17], "Si93": [2.38, 5.04, 5.22], "Si94": [8.05, 10.49, 6.83], "Si95": [1.72, 11.09, 1.07], "Si96": [9.41, 2.57, 2.75], "Si97": [3.81, 7.97, 5.78], "Si98": [6.9, 8.67, 9.28], "Si99": [6.31, 2.99, 2.57], "Si100": [2.34, 6.48, 9.31], "Si101": [8.84, 7.02, 5.48], "Si102": [10.1, 10.91, 3.35], "Si103": [6.14, 6.57, 6.96], "Si104": [2.43, 7.05, 3.11], "Si105": [5.16, 1.74, 0.12], "Si106": [7.42, 9.69, 3.92], "Si107": [9.22, 5.72, 0.52], "Si108": [6.75, 7.16, 1.07], "Si109": [9.57, 1.02, 10.62], "Pt110": [4.19, 3.35, 3.59]}}, "gap_in_hse06_ev": 4.62, "gap_in_r2scan_ev": 3.67, "levels": [{"charges": "+1/0", "above_valence_edge_in_hse06_ev": 0.8, "below_conduction_edge_in_hse06_ev": 3.82, "above_valence_edge_in_r2scan_ev": 0.28, "notes_on_hse06": ["Here a carrier lies mainly on the film's atoms beyond the defect's first neighbours at charge +1, in a trap that the film has anyway or that the defect made."]}, {"charges": "0/−1", "above_valence_edge_in_hse06_ev": 1.83, "below_conduction_edge_in_hse06_ev": 2.79, "above_valence_edge_in_r2scan_ev": 1.28}, {"charges": "−1/−2", "above_valence_edge_in_hse06_ev": 2.09, "below_conduction_edge_in_hse06_ev": 2.53, "above_valence_edge_in_r2scan_ev": 1.43}], "vertical_levels": [{"from_charge": "0", "to_charge": "+1", "above_valence_edge_in_hse06_ev": -0.09, "below_conduction_edge_in_hse06_ev": 4.71, "notes_on_hse06": ["Here it lies within the valence band."]}, {"from_charge": "0", "to_charge": "−1", "above_valence_edge_in_hse06_ev": 2.8, "below_conduction_edge_in_hse06_ev": 1.82}, {"from_charge": "−1", "to_charge": "0", "above_valence_edge_in_hse06_ev": 0.82, "below_conduction_edge_in_hse06_ev": 3.79}, {"from_charge": "−1", "to_charge": "−2", "above_valence_edge_in_hse06_ev": 4.03, "below_conduction_edge_in_hse06_ev": 0.59}, {"from_charge": "−2", "to_charge": "−1", "above_valence_edge_in_hse06_ev": 0.88, "below_conduction_edge_in_hse06_ev": 3.74}], "u_by_charge_in_hse06_ev": {"−1": 0.26}, "states_in_hse06": [{"charge": "+1", "unpaired_electrons": 1, "carriers": "some trapped elsewhere in the film", "lowest_of_the_charges_tried_at_fermi_levels": "below 0.80 eV", "formation_energy_in_r2scan_ev": 7.92, "correction_included_in_hse06_ev": 0.41, "bonds_of_the_added_Pt": "N at 1.89, O at 1.94, O at 1.97, N at 2.06 Å", "atoms_with_most_spin": [{"atom": "N32", "spin": 0.82, "from_the_added_atom_angstrom": 2.8, "bonds": "Si at 1.76, Si at 1.78 Å"}], "other_minima": [{"uncorrected_energy_over_this_in_hse06_ev": 0.84, "unpaired_electrons": 3, "carriers": "on or beside the defect"}], "unpaired_electrons_tried_in_either_method": [1, 3, 5], "starts": {"HSE06": 6, "r²SCAN": 17}, "largest_force_ev_per_angstrom": 0.011, "relaxed_positions_of_atoms_that_moved_over_0.15_angstrom": {"N3": [8.06, 3.52, 2.47], "N7": [5.67, 1.59, 3.34], "N8": [0.43, 0.41, 10.22], "N20": [6.35, 7.24, 2.73], "N25": [5.87, 9.81, 3.42], "N32": [3.39, 11.13, 3.45], "N42": [8.55, 2.0, 9.51], "O45": [0.6, 10.72, 2.05], "O49": [5.39, 4.04, 3.07], "O60": [1.8, 8.59, 3.16], "O61": [2.07, 1.42, 1.52], "O62": [2.78, 3.59, 2.7], "Si70": [4.94, 0.11, 2.81], "Si95": [1.53, 11.2, 0.77], "Si99": [6.48, 2.96, 2.53], "Pt110": [4.18, 2.68, 3.74]}}, {"charge": "0", "unpaired_electrons": 0, "carriers": "on or beside the defect", "lowest_of_the_charges_tried_at_fermi_levels": "above 0.80 eV and below 1.83 eV", "formation_energy_in_r2scan_ev": 8.2, "bonds_of_the_added_Pt": "N at 1.88, O at 1.98, O at 2.00, N at 2.11, N at 2.46 Å", "other_minima": [{"uncorrected_energy_over_this_in_hse06_ev": 0.35, "unpaired_electrons": 2}], "unpaired_electrons_tried_in_either_method": [0, 2, 4], "starts": {"HSE06": 2, "r²SCAN": 25}, "largest_force_ev_per_angstrom": 0.033, "relaxed_positions_of_atoms_that_moved_over_0.15_angstrom": {"N2": [1.51, 5.89, 3.91], "N7": [5.68, 1.58, 3.34], "N8": [0.4, 0.38, 10.22], "N10": [3.6, 3.93, 5.23], "N20": [6.34, 7.24, 2.73], "N25": [5.87, 9.81, 3.41], "N32": [3.4, 11.31, 3.46], "N42": [8.58, 1.98, 9.47], "O49": [5.32, 4.04, 3.12], "O60": [1.89, 8.7, 3.15], "O61": [1.94, 1.5, 1.43], "O62": [2.74, 3.57, 2.7], "Si70": [4.87, 0.12, 2.84], "Si85": [2.32, 10.1, 4.05], "Si95": [1.52, 11.2, 0.76], "Pt110": [4.12, 2.56, 3.71]}}, {"charge": "−1", "unpaired_electrons": 1, "carriers": "on or beside the defect", "lowest_of_the_charges_tried_at_fermi_levels": "above 1.83 eV and below 2.09 eV", "formation_energy_in_r2scan_ev": 9.48, "correction_included_in_hse06_ev": 0.17, "bonds_of_the_added_Pt": "N at 1.96, O at 2.01, O at 2.04, N at 2.37, N at 2.38 Å", "atoms_with_most_spin": [{"atom": "Pt110", "spin": 0.52}, {"atom": "N7", "spin": 0.28, "from_the_added_atom_angstrom": 2.0, "bonds": "Si at 1.72, Si at 1.75, Pt at 1.96 Å"}], "other_minima": [{"uncorrected_energy_over_this_in_hse06_ev": 1.01, "unpaired_electrons": 3}], "unpaired_electrons_tried_in_either_method": [1, 3], "starts": {"HSE06": 2, "r²SCAN": 22}, "largest_force_ev_per_angstrom": 0.038, "relaxed_positions_of_atoms_that_moved_over_0.15_angstrom": {"N2": [1.51, 5.89, 3.92], "N7": [5.75, 1.52, 3.41], "N8": [0.39, 0.37, 10.22], "N10": [3.61, 4.0, 5.3], "N20": [6.34, 7.22, 2.73], "N25": [5.87, 9.79, 3.4], "N32": [3.39, 11.26, 3.39], "O49": [5.25, 3.98, 3.06], "O60": [1.88, 8.68, 3.16], "O61": [1.91, 1.51, 1.38], "O62": [2.61, 3.61, 2.64], "Si70": [4.9, 0.14, 2.84], "Si85": [2.33, 10.09, 4.03], "Si95": [1.52, 11.19, 0.76], "Pt110": [4.03, 2.46, 3.55]}}, {"charge": "−2", "unpaired_electrons": 0, "carriers": "on or beside the defect", "lowest_of_the_charges_tried_at_fermi_levels": "above 2.09 eV", "formation_energy_in_r2scan_ev": 10.91, "correction_included_in_hse06_ev": 0.7, "bonds_of_the_added_Pt": "O at 1.96, O at 2.02, N at 2.04, N at 2.14, Si at 2.33 Å", "unpaired_electrons_tried_in_either_method": [0, 2], "starts": {"HSE06": 1, "r²SCAN": 20}, "largest_force_ev_per_angstrom": 0.038, "relaxed_positions_of_atoms_that_moved_over_0.15_angstrom": {"N7": [5.15, 1.76, 3.17], "N10": [3.83, 4.52, 5.18], "N11": [10.39, 3.59, 3.61], "N19": [3.21, 9.64, 5.32], "N35": [1.92, 4.03, 0.49], "O46": [4.92, 2.61, 7.09], "O48": [1.92, 2.81, 8.54], "O49": [5.35, 4.25, 2.72], "O53": [5.29, 5.21, 7.29], "O57": [1.63, 6.8, 8.0], "O58": [2.38, 7.05, 5.68], "O62": [2.13, 2.83, 4.46], "Si67": [1.1, 6.46, 6.56], "Si74": [5.02, 4.0, 6.23], "Si78": [2.83, 2.84, 1.36], "Si93": [2.16, 4.38, 5.03], "Si104": [2.43, 6.99, 3.32], "Pt110": [3.8, 3.27, 3.43]}}]}